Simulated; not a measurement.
{"formula": "TiFeAs", "space_group": "P-62m", "property": "plasma frequency and Fermi velocity", "method": {"name": "r²SCAN", "program": "The DFT code and BoltzTraP2 26.3.1", "known_error": "In our tests on 28 metals, its plasma frequencies missed the measured ones by 13% in the median and were mostly too high, most of all in the magnets Fe and FeSn, at 1.7 and 2.6 times the measured."}, "notes": ["BoltzTraP2 interpolated the bands from 990 irreducible k-points. The sums over the Fermi surface are at 300 K, without spin–orbit coupling. The plasma frequency is Drude's, unscreened. All electrons are taken to have one mean free path λ, which isn't calculated. Correlations that make electrons heavier are left out.", "These are the figures of the magnetic order that is given, and can change much with that order.", "The remaining notes are on the crystal's structure and ground state.", "r²SCAN puts the magnetic metals Cr, Fe and Co too low in energy beside many of their compounds, so one that has been made can seem unstable, most of all where that element is among its competing phases.", "r²SCAN can give a metal moments that are too large, or that the real one lacks, and can choose the wrong order."], "caution": "The crystal's structure or ground state is in some doubt; see the notes after the results.", "structure": {"cell": {"a": 6.434, "c": 3.493}, "sites": [["Ti", "3f", 0.4066, 0, 0], ["Fe", "3g", 0.7438, 0, 0.5], ["As", "1a", 0, 0, 0], ["As", "2d", "1/3", "2/3", 0.5]], "relaxed_in": "r²SCAN", "starting_structure": "a calculated one from the Materials Project"}, "values": {"plasma_frequency_eV": 1.71, "rms_fermi_velocity_1e5_m_per_s": 1.78, "resistivity_times_mean_free_path_1e-16_ohm_m2": 32.1, "lowest_plasma_frequency_eV": 1.23, "highest_plasma_frequency_eV": 2.41, "resistivity_times_mean_free_path_along_best_axis_1e-16_ohm_m2": 17.6, "resistivity_times_mean_free_path_along_worst_axis_1e-16_ohm_m2": 54.8}, "ground_state": {"method": "r²SCAN", "program": "dft", "energy_above_hull_meV_per_atom": 28, "magnetic_order": "antiferromagnetic"}, "notes_on_the_results": {"notes": ["The plasma frequency is 1.23 eV in the ab plane and 2.41 along c, with a root mean square of 1.71.", "The resistivity times λ is 54.8 × 10⁻¹⁶ Ω m² in the ab plane and 17.6 along c, with a harmonic mean of 32.1.", "The remaining notes are on the crystal's structure and ground state.", "A non-collinear magnetic order, of which none was calculated, is likely to be lower.", "In its magnetic order, a distortion shifts atoms by up to 0.02 Å, which is averaged out in the structure that is given."]}, "run_times": {"this_property": ["r²SCAN single point with band energies, 9 runs (18 atoms, 360 k-points, spin-polarised): from 97 s (bands at 60 k-points) to 3.9 min (bands at 375 k-points) on 16 vCPUs (AMD EPYC), summing to 30 min.", "BoltzTraP2, band interpolation and Boltzmann transport, 4 runs (18 atoms, 18 bands): from 2 s (60 irreducible k-points) to 9 s (990 irreducible k-points) on 4 vCPUs (AMD EPYC), summing to 19 s.", "Together these used 7.9 vCPU-hours."]}}